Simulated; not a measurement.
{"formula": "MgNi3N", "space_group": "Pm-3m", "property": "electric field gradients and quadrupole couplings", "method": {"name": "r²SCAN", "program": "our DFT code", "known_error": "In our tests on 74 crystals, 83 quadrupole couplings of various elements lay typically 10% from the measured ones, and within 25% four times in five, though small ones can be far off."}, "notes": ["The gradients are for atoms at rest. Vzz is the tensor's principal value of largest size. A coupling is the size of eQVzz/h, for the isotope's tabulated quadrupole moment Q (Stone, IAEA, INDC(NDS)-0833, 2021).", "The gradient at Ni is less sure than the known error says. In our repeats of gradients over 0.3 × 10²¹ V/m² that passed our other checks, our DFT code's and VASP's sizes differed by over a quarter at 17 of 48 sites of Ni and 12 of 44 of Ir, against 4% of all others."], "structure": {"cell": {"a": 3.777}, "sites": [["Mg", "1a", 0, 0, 0], ["Ni", "3c", 0, 0.5, 0.5], ["N", "1b", 0.5, 0.5, 0.5]], "relaxed_in": "r²SCAN", "starting_structure": "a calculated one from the Alexandria database"}, "values": {"sites": {"Mg": {"Vzz_1e21_V_per_m2": 0.0}, "Ni": {"Vzz_1e21_V_per_m2": 3.78, "asymmetry": 0.0, "Vzz_axis": "along ⟨100⟩ (towards a neighbouring N)", "isotope": "61Ni", "quadrupole_coupling_size_MHz": 14.8, "highest_NQR_line_MHz": 7.4}, "N": {"Vzz_1e21_V_per_m2": 0.0}}}, "ground_state": {"method": "r²SCAN", "program": "our DFT code", "energy_above_hull_meV_per_atom": 107, "magnetic_order": "none"}, "notes_on_the_results": {"notes": ["Among the atoms of Ni, Vzz lies along 3 different directions.", "By Löwdin's projections, Ni's d orbitals hold 8.90 electrons, and dxy + dx²−y² − (dxz + dyz)/2 − dz² is +0.50, with z along the axis of Vzz. These counts move charge from anions to cations, so they compare only between sites with like neighbours, and to about 0.03 electron. A positive imbalance makes Vzz more positive, but uneven p orbitals, which aren't counted, often outweigh it."]}, "run_times": {"this_property": ["Our DFT code, r²SCAN single point with electric field gradients, 2 runs (5 atoms): 8 s (3,456 k-points) and 21 s (6,750 k-points) on 4 vCPUs (Intel Xeon).", "Our DFT code, r²SCAN single point (5 atoms, 1,458 k-points): 11 s on 4 vCPUs (Intel Xeon).", "Together these used 2.7 vCPU-minutes."]}}